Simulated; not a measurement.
{"formula": "Ba6InSi2", "space_group": "Immm", "property": "altermagnetism and spin splitting", "method": {"name": "r²SCAN", "program": "dft", "known_error": "Its classing of a given order agreed with a second analysis for all 137 antiferromagnets in our tests, so it is as sure as the calculated order and structure."}, "notes": ["These values belong to the calculated collinear order, which may well not be the real one, and another order would have others."], "caution": "The crystal's structure or ground state is in some doubt; see the notes after the results.", "structure": {"cell": {"a": 11.251, "b": 11.533, "c": 11.845}, "sites": [["Ba", "8l", 0, 0.207, 0.2284], ["Ba", "8m", 0.3042, 0, 0.3246], ["Ba", "8n", 0.2886, 0.1787, 0], ["In", "2a", 0, 0, 0], ["In", "2c", 0.5, 0.5, 0], ["Si", "4g", 0, 0.3882, 0], ["Si", "4j", 0.5, 0, 0.1039]], "relaxed_in": "r²SCAN", "starting_structure": "a calculated one from the Alexandria database"}, "values": {"is_altermagnet": false, "largest_spin_moment_within_a_sphere_μB": 0.33}, "ground_state": {"method": "r²SCAN", "program": "dft", "energy_above_hull_meV_per_atom": 46, "magnetic_order": "antiferromagnetic"}, "notes_on_the_results": {"notes": ["In the calculated order, spins are opposed in half of the In1–In2 pairs at 5.92 Å and in half at 8.06 Å. An element's sites are numbered as they come in the structure. The real crystal's pattern can be another.", "It isn't an altermagnet, since a translation takes one spin's atoms to the other's, which makes the two spins' bands the same at every k-point. None of the orders that were searched is one.", "The remaining notes are on the crystal's structure and ground state.", "DFT often gives a metal weak moments that the real one lacks, so this one's may not be real.", "In its magnetic order, a distortion strains the crystal by up to 0.3% and shifts atoms by up to 0.05 Å, which is averaged out in the structure that is given."]}}